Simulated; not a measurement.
{"formula": "KRh2SbAs", "space_group": "I4mm", "property": "electric field gradients and quadrupole couplings", "method": {"name": "r²SCAN", "program": "dft", "known_error": "In our tests on 74 crystals, 83 quadrupole couplings of various elements lay typically 10% from the measured ones, and within 25% four times in five, though small ones can be far off."}, "notes": ["The gradients are for atoms at rest. Vzz is the tensor's principal value of largest size. A coupling is the size of eQVzz/h, for the isotope's tabulated quadrupole moment Q (Stone, IAEA, INDC(NDS)-0833, 2021).", "Spin–orbit coupling is left out, which can move the gradients at and beside Sb. In our tests it moved some heavy elements' by next to nothing, and Bi's in Bi₂Se₃ by over half."], "caution": "Some of these results are doubtful; see the notes after them.", "values": {"sites": {"K": {"Vzz_1e21_V_per_m2": -1.07, "asymmetry": 0.0, "isotope": "39K", "quadrupole_coupling_size_MHz": 1.56, "highest_NQR_line_MHz": 0.778}, "Rh": {"Vzz_1e21_V_per_m2": 2.63, "asymmetry": 0.02}, "Sb": {"Vzz_1e21_V_per_m2": -11.9, "asymmetry": 0.0, "isotope": "121Sb", "quadrupole_coupling_size_MHz": 156, "highest_NQR_line_MHz": 46.8}, "As": {"Vzz_1e21_V_per_m2": -4.18, "asymmetry": 0.0, "Vzz_axis": "along c", "isotope": "75As", "quadrupole_coupling_size_MHz": 31.5, "highest_NQR_line_MHz": 15.7}}}, "structure": {"cell": {"a": 4.074, "c": 14.08}, "sites": [["K", "2a", 0, 0, 0], ["Rh", "4b", 0, 0.5, 0.2271], ["Sb", "2a", 0, 0, 0.3414], ["As", "2a", 0, 0, 0.6356]], "relaxed_in": "r²SCAN", "starting_structure": "a calculated one from the Open Quantum Materials Database"}, "ground_state": {"method": "r²SCAN", "program": "dft", "energy_above_hull_meV_per_atom": 0, "magnetic_order": "none"}, "notes_on_the_results": {"notes": ["By Löwdin's projections, As's p orbital along the axis of Vzz holds 1.28 electrons, and the two across it 1.19 each on average. These counts move charge from anions to cations, so they compare only between sites with like neighbours, and to about 0.03 electron. In our tests an imbalance of under 0.2 electron followed the gradient poorly.", "At K, Rh and Sb, a coarser mesh of k-points may change the gradient by up to a quarter, or by 0.04 × 10²¹ V/m² where it is small."]}, "run_times": {"this_property": ["r²SCAN single point with electric field gradients, 2 runs (5 atoms): 20 s (1,728 k-points) and 26 s (3,200 k-points) on 4 vCPUs (AMD EPYC).", "r²SCAN single point (5 atoms, 800 k-points): 10 s on 4 vCPUs (AMD EPYC).", "Together these used 3.7 vCPU-minutes."]}}